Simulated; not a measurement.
{"step": "NH2* → NH* + H*", "face": "CoSi₂(111)", "about": "Part of a network of reactions for the thermal atomic layer deposition of CoSi2 on itself. The slab was cut from the crystal at rev-vdW-DF2's lattice (a = 5.349 Å), and is 10.7 Å thick, with its lowest 50% of atoms held and Si outermost. In rev-vdW-DF2 it had the lowest surface energy of 18 endings of 9 low-index faces that aren't polar, each in its smallest cell, at chemical potentials midway between those of the film's equilibria with its two neighbouring solids. In rev-vdW-DF2's tests of this slab with Cl, CO and an adatom, a finer k-mesh than the energies' moved an energy of adsorption by up to 0.02 eV (1.6%), a wider cell (where the site was the same) by 0.01 eV (1.2%), and more held layers by 0.09 eV (7.5%), where the percentages are of those energies' mean size.", "method": "Plane-wave PAW DFT in our DFT code. rev-vdW-DF2 made the structures and vibrations, from starts that learned potentials proposed, and r²SCAN+rVV10, optB88-vdW and RPBE are single points on those structures. optB88-vdW is close kin to rev-vdW-DF2, so their agreement shows little, and RPBE has no dispersion, so it binds large fragments too weakly. A star marks what is adsorbed. Each fragment is alone in its cell on a clean face, where a film that grows is crowded and rough. Energies are electronic, with no zero-point energy unless they say so. The slab is Co36Si72, with its lowest 54 atoms held, in a cell of 1.12 nm² by 25 Å, with a dipole correction. Its k-mesh is 2×2 shifted for structures and 3×3 shifted for energies, which are extrapolated from a Gaussian smearing of 0.2 eV. Each energy had a search for lower electronic states. rev-vdW-DF2's also tested for a magnet, and the other methods have spin only where it found one. Wavenumbers are with the slab held still, so by the reduced mass the stretch of a bond to one of its atoms is too low, by up to about half where that atom is much the lighter. Reactants and products are each at their lowest found, and apart, from runs that aren't among those timed here. Atoms count as bonded within 1.22 times the sum of their covalent radii plus 0.1 Å, and hollows of different stacking aren't told apart.", "search": "The learned potential PET-MAD began 18 scans and 40 guesses with the bonds half made, and refined the lowest, which it also tried at 24 other places. Another learned potential climbed from 32 copies of the lowest tops. DFT tried 2 of the lowest paths, and a lower one may exist. Moves between sites and conformers are taken to be faster than the step. One calculator jumped between all these structures, which is the likely cause of any warning on its trajectory's energy.", "known_errors": ["Against 15 barriers of small molecules on Ru, Rh, Ir and NiAl, derived from measurements (three are those of functionals that match molecular beams, one of them RPBE), the mean absolute error was 0.41 eV (46% of the mean size) in rev-vdW-DF2, 0.50 (55%) in r²SCAN+rVV10, 0.35 (39%) in optB88-vdW and 0.16 (18%) in RPBE. On average rev-vdW-DF2 put the 7 from the gas 0.56 eV (77%) too low, the 5 splittings on the surface 0.29 eV (31%) too low and the 3 recombinations 0.28 eV (22%) too high. In rev-vdW-DF2, 29 differences between them of over 0.2 eV (0.87 on average) were 58% off, and 86% had the right sign. So rev-vdW-DF2 missed our pass mark (0.2 eV and 25%, with differences under 50% off and 85% right in sign). RPBE met it. Trends between faces are barely tested. No measured case had a halogen, a precursor or a large ligand, or was on Mo or a silicide.", "A random 162 steps were searched again on PET-MAD alone, about three times as hard and from another seed. In rev-vdW-DF2 its top was over 0.1 eV lower (about 14% of a typical barrier) in 24, and that much higher in 11. Only 10 of the lower ones were converged saddles that lead to the products, and those were at most 0.5 eV lower.", "As a test of the program alone, VASP made r²SCAN+rVV10 single points on the same structures for 1099 steps of smaller fragments without spin. Its barriers differed from our DFT code's by a mean 0.004 eV (0.6% of their mean size), and by at most 0.03."], "outcome": "The top is a saddle that was converged on DFT's forces, with a negative curvature along its mode. DFT relaxations from its two sides gave the structures before and after it. Those could stop at 0.05 eV/Å, so either may be a shelf and no true minimum.", "top_above_the_reactants_eV": {"rev-vdW-DF2": 1.51, "r²SCAN+rVV10": 1.61, "optB88-vdW": 1.51, "RPBE": 1.52, "range": "0.10 eV, 7% of their mean size (0.10 eV without RPBE)"}, "reaction_energy_eV": {"rev-vdW-DF2": 0.8, "r²SCAN+rVV10": 0.98, "optB88-vdW": 0.75, "RPBE": 0.8, "range": "0.23 eV, 28% of their mean size (0.23 eV without RPBE)", "signs": "agree"}, "rates": {"about": "By transition-state theory, at kT/h over the highest in free energy of the top and the two sides, with no tunnelling, diffusion or count of equivalent paths. Where two fragments meet, a constant is per site, and is to be multiplied by both coverages. The adsorbate's atoms vibrate harmonically on a rigid slab, with imaginary modes and those under 50 cm⁻¹ raised to that, which understates the entropy of what is loosely bound.", "°C": [200, 300, 400], "forward": {"rev-vdW-DF2_zero_point_change_to_the_top_eV": -0.21, "rev-vdW-DF2_prefactor_over_the_top_at_300_°C_per_s": "9.0e+12", "log10_rate_constant_per_s": {"rev-vdW-DF2": [-1.0, 1.5, 3.3], "r²SCAN+rVV10": [-2.1, 0.6, 2.5], "optB88-vdW": [-1.0, 1.5, 3.2], "RPBE": [-1.1, 1.4, 3.2], "range": [1.1, 0.9, 0.8], "range_without_RPBE": [1.1, 0.9, 0.8]}}, "backward": {"rev-vdW-DF2_zero_point_change_to_the_top_eV": -0.06, "rev-vdW-DF2_prefactor_over_the_top_at_300_°C_per_s": "1.3e+13", "log10_rate_constant_per_s": {"rev-vdW-DF2": [6.1, 7.4, 8.3], "r²SCAN+rVV10": [7.0, 8.1, 8.9], "optB88-vdW": [5.6, 7.0, 7.9], "RPBE": [6.0, 7.3, 8.2], "range": [1.4, 1.1, 1.0], "range_without_RPBE": [1.4, 1.1, 1.0]}}}, "in_rev-vdW-DF2": {"apart": {"NH2*": "N to 1 Co and 1 Si", "H*": "H to 1 Co and 1 Si", "NH*": "N to 1 Co and 2 Si"}, "along_the_path": {"before": {"eV_against_the_top_on_the_structures_mesh": -1.5, "parting_N1–H2_Å": 1.02, "bonded": "N to 1 Co and 1 Si"}, "top": {"eV_against_the_top_on_the_structures_mesh": 0.0, "parting_N1–H2_Å": 1.63, "bonded": "N to 1 Co and 1 Si; H to 1 Co and 1 Si"}, "after": {"eV_against_the_top_on_the_structures_mesh": -0.12, "parting_N1–H2_Å": 2.17, "bonded": "N to 1 Co and 1 Si; H to 1 Co and 1 Si"}}, "at_the_top": {"bonds_to_the_slab_Å": {"N1–Si(s)": [1.71], "N1–Co(s)": [2.1], "H2–Co(s)": [1.62], "H2–Si(s)": [1.78]}, "own_bonds_Å": {"N1–H3": 1.03}, "bader_charge_e": -1.22, "bader_charges_e": {"N1": -1.44, "H2": -0.14, "H3": 0.36}, "work_function_eV": {"clean": 5.15, "with_it": 5.07}, "d_band_centre_of_the_bonded_atoms_when_clean_eV": -1.26, "largest_move_of_a_slab_atom_Å": 0.24, "wavenumbers_cm-1": "871i 203 338 579 683 721 881 1402 3366", "structure_Å": "N1 0.00 0.00 1.32; H2 -0.89 1.32 0.97; H3 -0.58 -0.67 1.84; Co(s) -0.99 0.54 -0.45; Si(s) 1.06 -0.63 0.12; Si(s) -0.99 2.83 0.03"}}, "run_times": ["a search for a fragment's poses with the learned potential PET-MAD (111 atoms): 221 s on 16 vCPUs (AMD EPYC).", "a search for a step's saddles with the learned potential PET-MAD (111 atoms): 1,664 s on 16 vCPUs (AMD EPYC).", "rev-vdW-DF2 search for a saddle and its ends in our DFT code, with the learned potential PET-MAD choosing the steps (111 atoms): 686 s on 16 vCPUs (AMD EPYC).", "rev-vdW-DF2 relaxation of a slab in our DFT code (108 atoms): 32 s on 16 vCPUs (AMD EPYC).", "rev-vdW-DF2 single point on a slab in our DFT code, with a search for lower electronic states, 3 runs (108 to 111 atoms): 21 to 348 s each on 16 vCPUs (AMD EPYC).", "r²SCAN+rVV10 single point on a slab in our DFT code, with a search for lower electronic states, 2 runs (108 to 111 atoms): 135 to 184 s each on 16 vCPUs (AMD EPYC).", "optB88-vdW single point on a slab in our DFT code, with a search for lower electronic states, 2 runs (108 to 111 atoms): 38 to 54 s each on 16 vCPUs (AMD EPYC).", "RPBE single point on a slab in our DFT code, with a search for lower electronic states, 2 runs (108 to 111 atoms): 31 to 51 s each on 16 vCPUs (AMD EPYC).", "searches for saddles and their ends with a learned potential, and not DFT (111 atoms): 11 s on one shared H100.", "rev-vdW-DF2 force constants of an adsorbate by finite differences in our DFT code (111 atoms): 290 s on 16 vCPUs (AMD EPYC)."]}